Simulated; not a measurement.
{"formula": "TlInGe2Cl8", "space_group": "P-1", "property": "orbital make-up of the electronic states", "method": {"name": "r²SCAN+rVV10, with Löwdin's projections of the states", "program": "our DFT code", "known_error": "In our tests on 61 crystals, our DFT code and VASP agreed within 0.05 eV on a centre and 1 point on a share nine times in ten, but another choice of orbitals often changes a share by 10 to 60% of itself, and typically moves a centre by 0.1 eV, or by 0.3 for an early metal's d and 0.7 for a metal's p."}, "notes": ["Our DFT code projects the states on free atoms' orbitals, made orthogonal by Löwdin's method, and our own script averages over energy, so counts and shares are approximate.", "A shell's centre is the mean energy of the middle 80% of its filled states, over all its element's atoms, and its marks are the means around their 10% and 90% points. Its count includes its share of the bonds, so a formally empty shell has one too.", "Energies are from the valence-band top, and states are counted down to −17 eV. A shell may have gaps between its marks, so its centre is a mean and needn't be a level. Weight in a distant band can pull a mark far out, and the centre too.", "The shares of the highest filled and the lowest empty state are means over any states that are degenerate with them. Those within 0.3 eV can differ, since a flatter band nearby can outweigh that state.", "The rest of the states lies in shells that aren't named, such as most elements' outer s, or in no orbital, as between the atoms.", "These states are calculated without spin–orbit coupling, which would split In 5p and Tl 6p.", "The remaining notes are on the crystal's structure and ground state.", "Without spin–orbit coupling, the gap in r²SCAN+rVV10 of a halide of Tl or Pb is typically about 10% too narrow."], "caution": "The crystal's structure or ground state is in some doubt; see the notes after the results.", "structure": {"cell": {"a": 6.108, "b": 6.627, "c": 8.761, "alpha": 75.77, "beta": 78.08, "gamma": 100.36}, "sites": [["Tl", "1a", 0, 0, 0], ["In", "1b", 0, 0, 0.5], ["Ge", "2i", 0.658, 0.4524, 0.2089], ["Cl", "2i", 0.1321, 0.7923, 0.3302], ["Cl", "2i", 0.014, 0.7022, 0.7599], ["Cl", "2i", 0.4157, 0.2379, 0.4647], ["Cl", "2i", 0.5575, 0.2355, 0.0586]], "relaxed_in": "r²SCAN+rVV10", "starting_structure": "a calculated one from the Alexandria database"}, "values": {"filled_shells": {"Tl 6s": {"electrons_per_atom": 1.9, "centre_eV": -3.08, "lower_mark_eV": -4.5, "upper_mark_eV": -0.4}, "Tl 6p": {"electrons_per_atom": 0.8, "centre_eV": null, "lower_mark_eV": null, "upper_mark_eV": -0.9}, "In 5s": {"electrons_per_atom": 0.9, "centre_eV": -6.53, "lower_mark_eV": -14.9, "upper_mark_eV": -3.6}, "In 5p": {"electrons_per_atom": 1.4, "centre_eV": null, "lower_mark_eV": null, "upper_mark_eV": -2.2}, "Ge 4s": {"electrons_per_atom": 1.8, "centre_eV": -5.4, "lower_mark_eV": -10.7, "upper_mark_eV": -0.3}, "Ge 4p": {"electrons_per_atom": 1.6, "centre_eV": null, "lower_mark_eV": null, "upper_mark_eV": -0.4}, "Cl 3p": {"electrons_per_atom": 5.4, "centre_eV": -2.08, "lower_mark_eV": -4.4, "upper_mark_eV": -0.7}}, "shares_within_0.3_eV_of_the_valence_band_top_percent": {"Cl 3p": 58, "Ge 4s": 21, "Ge 4p": 11, "Tl 6s": 8, "Tl 6p": 1, "the rest": 1}, "shares_within_0.3_eV_of_the_conduction_band_bottom_percent": {"In 5s": 35, "Cl 3p": 29, "Ge 4p": 19, "Tl 6p": 5, "Ge 4s": 1, "In 5p": 1, "the rest": 10}, "shares_of_the_highest_filled_state_percent": {"Cl 3p": 55, "Ge 4s": 20, "Tl 6s": 15, "Ge 4p": 8, "In 5p": 1, "the rest": 1}, "shares_of_the_lowest_empty_state_percent": {"In 5s": 36, "Cl 3p": 30, "Ge 4p": 20, "Tl 6p": 2, "the rest": 12}}, "ground_state": {"method": "r²SCAN+rVV10", "program": "our DFT code", "energy_above_hull_meV_per_atom": 64, "magnetic_order": "none"}, "notes_on_the_results": {"notes": ["Part of Tl 6p lies far down, among the s bands, which pull its lower mark down to −14.9 eV, and can pull its centre too, which comes out at −4.50 eV, so neither is given as a value.", "Part of In 5p lies far down, among the s bands, which pull its lower mark down to −15.0 eV, and can pull its centre too, which comes out at −7.59 eV, so neither is given as a value.", "Part of Ge 4p lies far down, among the s bands, which pull its lower mark down to −14.7 eV, and can pull its centre too, which comes out at −4.16 eV, so neither is given as a value.", "The remaining notes are on the crystal's structure and ground state.", "The crystal's relaxation moved far from the starting structure."]}, "run_times": {"this_property": ["Our DFT code, r²SCAN+rVV10 single point with density of states (12 atoms, 60 k-points, 630-point k-mesh for the density of states): 74 s on 16 vCPUs (Intel Xeon)."]}}